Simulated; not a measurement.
{"formula": "ScMgRuPd", "space_group": "P4mm", "property": "Mössbauer parameters", "of": {"nucleus": "99Ru"}, "method": {"name": "r²SCAN", "program": "dft", "known_error": "In our tests its isomer shifts missed 11 measured ones by 0.06 mm/s on average, of a range of 1.9."}, "notes": ["The parameters are for atoms at rest. Velocities are for the γ ray of 89.4 keV. The coupling is eQVzz, for the excited level's tabulated quadrupole moment Q of +231 mb (Stone, IAEA, INDC(NDS)-0833, 2021).", "The isomer shift is against Ru metal, from the density at the nucleus by a straight line that is fitted to the measured shifts of 11 sites. Four of those are complex ions, which we calculated in salts of our own choice. We haven't compared this nucleus's calculated couplings with measured ones."], "values": {"sites": {"Ru": {"isomer_shift_mm_per_s": -0.3, "quadrupole_coupling_mm_per_s": 0.37, "Vzz_1e21_V_per_m2": 4.75, "asymmetry": 0, "Vzz_axis": "along c"}}}, "structure": {"cell": {"a": 3.219, "c": 6.237}, "sites": [["Sc", "1a", 0, 0, 0], ["Mg", "1a", 0, 0, 0.4767], ["Ru", "1b", 0.5, 0.5, 0.232], ["Pd", "1b", 0.5, 0.5, 0.7253]], "relaxed_in": "r²SCAN", "starting_structure": "a calculated one from the Alexandria database"}, "ground_state": {"method": "r²SCAN", "program": "dft", "energy_above_hull_meV_per_atom": 70, "magnetic_order": "none"}, "notes_on_the_results": {"notes": ["By Löwdin's projections, Ru's d orbitals hold 7.82 electrons, and dxy + dx²−y² − (dxz + dyz)/2 − dz² is −0.01, with z along the axis of Vzz. These counts move charge from anions to cations, so they compare only between sites with like neighbours, and to about 0.03 electron. A positive imbalance makes Vzz more positive, but uneven p orbitals, which aren't counted, often outweigh it."]}, "run_times": {"this_property": ["r²SCAN single point with electric field gradients (4 atoms, 15,552 k-points): 32 s on 16 vCPUs (Intel Xeon).", "r²SCAN single point with electric field gradients (4 atoms, 5,832 k-points): 22 s on 4 vCPUs (AMD EPYC).", "r²SCAN single point (4 atoms, 3,150 k-points): 17 s on 4 vCPUs (AMD EPYC).", "Together these used 11 vCPU-minutes."]}}